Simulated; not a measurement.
{"formula": "KNaSnF6", "space_group": "Pna2_1", "property": "electric field gradients and quadrupole couplings", "method": {"name": "r²SCAN", "program": "dft", "known_error": "In our tests on 74 crystals, 83 quadrupole couplings of various elements lay typically 10% from the measured ones, and within 25% four times in five, though small ones can be far off."}, "notes": ["The gradients are for atoms at rest. Vzz is the tensor's principal value of largest size. A coupling is the size of eQVzz/h, for the isotope's tabulated quadrupole moment Q (Stone, IAEA, INDC(NDS)-0833, 2021). A site's number counts its element's sites in the structure's order.", "Spin–orbit coupling is left out, which can move the gradients at and beside Sn. In our tests it moved some heavy elements' by next to nothing, and Bi's in Bi₂Se₃ by over half.", "The remaining notes are on the crystal's structure and ground state.", "The gap of a halide in r²SCAN is typically 25 to 35% too narrow, by our tests."], "caution": "Some of these results are doubtful; see the notes after them.", "values": {"sites": {"K": {"Vzz_1e21_V_per_m2": -0.99, "asymmetry": 0.9, "isotope": "39K", "quadrupole_coupling_size_MHz": 1.45, "highest_NQR_line_MHz": 0.814}, "Na": {"Vzz_1e21_V_per_m2": 0.29, "asymmetry": 0.37, "Vzz_axis": "at 31° to its shortest bond (to F)", "isotope": "23Na", "quadrupole_coupling_size_MHz": 0.728, "highest_NQR_line_MHz": 0.372}, "Sn": {"Vzz_1e21_V_per_m2": -1.61, "asymmetry": 0.19}, "F1": {"Vzz_1e21_V_per_m2": 9.89, "asymmetry": 0.08}, "F2": {"Vzz_1e21_V_per_m2": 10.7, "asymmetry": 0.09}, "F3": {"Vzz_1e21_V_per_m2": 11.5, "asymmetry": 0.08}, "F4": {"Vzz_1e21_V_per_m2": 11.3, "asymmetry": 0.12}, "F5": {"Vzz_1e21_V_per_m2": 11.1, "asymmetry": 0.12}, "F6": {"Vzz_1e21_V_per_m2": 11.5, "asymmetry": 0.15}}}, "structure": {"cell": {"a": 11.779, "b": 5.977, "c": 8.11}, "sites": [["K", "4a", 0.0445, 0.0386, 0], ["Na", "4a", 0.1478, 0.5563, 0.2459], ["Sn", "4a", 0.1355, 0.5512, 0.7439], ["F", "4a", 0.0105, 0.2875, 0.282], ["F", "4a", 0.0408, 0.2814, 0.7027], ["F", "4a", 0.125, 0.6497, 0.5129], ["F", "4a", 0.141, 0.4538, 0.9763], ["F", "4a", 0.2092, 0.8342, 0.8069], ["F", "4a", 0.2198, 0.8996, 0.197]], "relaxed_in": "r²SCAN", "starting_structure": "a measured one from the Crystallography Open Database"}, "ground_state": {"method": "r²SCAN", "program": "dft", "energy_above_hull_meV_per_atom": 0, "magnetic_order": "none"}, "notes_on_the_results": {"notes": ["Where the asymmetry is near 1, Vzz's sign and axis say little."]}, "run_times": {"this_property": ["r²SCAN single point with electric field gradients (36 atoms, 80 k-points): 26 s on 16 vCPUs (AMD EPYC)."]}}